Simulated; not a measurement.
{"formula": "Fe(C4H4N8)(SCN)2·2H2O", "space_group": "P-1", "property": "effective masses", "method": {"name": "r²SCAN+rVV10 without spin–orbit coupling or phonons, as the bare bands' conductivity masses, averaged over each edge's carriers at 300 K", "program": "The DFT code and BoltzTraP2 26.3.1"}, "notes": ["A carrier's mass is the harmonic mean over directions.", "The distance to the next band is the least at one k-point, among the states within 0.1 eV of the edge.", "Coordinates of k are in the reciprocal axes of the conventional cell."], "caution": "Some of these results are doubtful; see the notes after them.", "structure": {"cell": {"a": 5.861, "b": 6.671, "c": 8.668, "alpha": 84.17, "beta": 82.53, "gamma": 70.99}, "sites": [["Fe", "1a", 0, 0, 0], ["C", "2i", 0.0681, 0.7643, 0.7222], ["C", "2i", 0.2396, 0.3575, 0.2497], ["C", "2i", 0.3174, 0.1649, 0.7449], ["O", "2i", 0.3054, 0.7701, 0.041], ["N", "2i", 0.0369, 0.353, 0.3462], ["N", "2i", 0.0559, 0.5608, 0.5139], ["N", "2i", 0.0624, 0.1729, 0.1467], ["N", "2i", 0.1742, 0.1158, 0.835], ["N", "2i", 0.2575, 0.249, 0.1295], ["H", "2i", 0.2295, 0.7998, 0.6717], ["H", "2i", 0.3614, 0.4392, 0.2735], ["H", "2i", 0.3279, 0.764, 0.1518], ["H", "2i", 0.4574, 0.7881, 0.9863], ["S", "2i", 0.4784, 0.7643, 0.3735]], "relaxed_in": "r²SCAN+rVV10", "starting_structure": "a measured one from the Crystallography Open Database"}, "values": {"electron_mass_mₑ": 6.1, "electron_masses_by_direction_mₑ": {"at 10° from [111]": 3.3, "at 20° from the normal to the bc plane": 7.9, "at 22° from [01−1]": 16}, "electron_density_of_states_mass_mₑ": 5.9, "effective_density_of_conduction_states_at_300_K_per_cm3": 3.6e+20, "conduction_bottom_at": "zone-boundary point k = (0.5, 0.5, 0)", "distance_to_the_next_conduction_band_eV": 1.96, "hole_mass_mₑ": 5.8, "hole_masses_by_direction_mₑ": {"at 11° from [11−1]": 2.4, "at 5° from [111]": 13, "at 14° from [1−10]": 42}, "hole_density_of_states_mass_mₑ": 9.7, "effective_density_of_valence_states_at_300_K_per_cm3": 7.6e+20, "valence_top_at": "zone-boundary point k = (0, 0, 0.5)", "distance_to_the_next_valence_band_eV": 0.05}, "ground_state": {"method": "r²SCAN+rVV10", "program": "dft", "energy_above_hull_meV_per_atom": 336, "magnetic_order": "none"}, "notes_on_the_results": {"notes": ["The gap of these bands, 0.68 eV, is well under HSE06's with spin–orbit coupling, 1.84, but HSE06 can overstate the gaps of such compounds, so either may be the nearer.", "The remaining notes are on the crystal's structure and ground state.", "Its volume ends 8% smaller than in the measured structure from which it began. The calculation leaves out thermal and zero-point expansion.", "An atom of Fe has a shortest bond of 1.90 Å, against 2.11 in the starting structure. So it may have ended in a lower spin state than the real crystal's, and then the structure, moments and gap aren't the real one's.", "At its size, the gap in r²SCAN+rVV10 is typically 20 to 40% too narrow, by our tests, and can be under half the real one."], "on_the_method": {"known_error": "We have no test on bands as narrow as its electrons' and holes', whose masses depend strongly on the functional, and whose real carriers often hop as small polarons."}}, "run_times": {"this_property": ["r²SCAN+rVV10 single point with band energies, 5 runs (29 atoms, 80 k-points): from 18 s (bands at 85 k-points) to 26 s (bands at 305 k-points) on 16 vCPUs (AMD EPYC), summing to 1.8 min.", "BoltzTraP2, band interpolation and Boltzmann transport (29 atoms, 4 bands, 599 irreducible k-points): 7 s on 4 vCPUs (AMD EPYC).", "Together these used 29 vCPU-minutes."]}}